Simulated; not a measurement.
{"step": "C2H5* → C2H4* + H*", "face": "Al₃Ta(110)", "about": "Part of a network of reactions for the thermal atomic layer deposition of Al3Ta on itself. The slab was cut from the crystal at rev-vdW-DF2's lattice (a = 3.846, c = 8.550 Å), and is 8.1 Å thick, with its lowest 57% of atoms held and Al outermost. In rev-vdW-DF2 it had the lowest surface energy of 23 endings of 9 low-index faces that aren't polar, each in its smallest cell, at chemical potentials midway between those of the film's equilibria with its two neighbouring solids. In rev-vdW-DF2's tests of this slab with Cl, CO and an adatom, a finer k-mesh than the energies' moved an energy of adsorption by up to 0.01 eV (0.7%), a wider cell (where the site was the same) by 0.01 eV (0.6%), and more held layers by 0.04 eV (2.3%), where the percentages are of those energies' mean size.", "method": "Plane-wave PAW DFT in our DFT code. rev-vdW-DF2 made the structures and vibrations, from starts that learned potentials proposed, and r²SCAN+rVV10, optB88-vdW and RPBE are single points on those structures. optB88-vdW is close kin to rev-vdW-DF2, so their agreement shows little, and RPBE has no dispersion, so it binds large fragments too weakly. A star marks what is adsorbed. Each fragment is alone in its cell on a clean face, where a film that grows is crowded and rough. Energies are electronic, with no zero-point energy unless they say so. The slab is Al66Ta18, with its lowest 48 atoms held, in a cell of 1.40 nm² by 25 Å, with a dipole correction. Its k-mesh is 2×2 shifted for structures and 3×3 for energies, which are extrapolated from a Gaussian smearing of 0.2 eV. Each energy had a search for lower electronic states. rev-vdW-DF2's also tested for a magnet, and the other methods have spin only where it found one. Wavenumbers are with the slab held still, so by the reduced mass the stretch of a bond to one of its atoms is too low, by up to about half where that atom is much the lighter. Reactants and products are each at their lowest found, and apart, from runs that aren't among those timed here. Atoms count as bonded within 1.22 times the sum of their covalent radii plus 0.1 Å, and hollows of different stacking aren't told apart.", "search": "The learned potential PET-MAD began 18 scans and 40 guesses with the bonds half made, and refined the lowest, which it also tried at 24 other places. Another learned potential climbed from 32 copies of the lowest tops. DFT tried 4 of the lowest paths, and a lower one may exist. Moves between sites and conformers are taken to be faster than the step. One calculator jumped between all these structures, which is the likely cause of any warning on its trajectory's energy.", "known_errors": ["Against 15 barriers of small molecules on Ru, Rh, Ir and NiAl, derived from measurements (three are those of functionals that match molecular beams, one of them RPBE), the mean absolute error was 0.41 eV (46% of the mean size) in rev-vdW-DF2, 0.50 (55%) in r²SCAN+rVV10, 0.35 (39%) in optB88-vdW and 0.16 (18%) in RPBE. On average rev-vdW-DF2 put the 7 from the gas 0.56 eV (77%) too low, the 5 splittings on the surface 0.29 eV (31%) too low and the 3 recombinations 0.28 eV (22%) too high. In rev-vdW-DF2, 29 differences between them of over 0.2 eV (0.87 on average) were 58% off, and 86% had the right sign. So rev-vdW-DF2 missed our pass mark (0.2 eV and 25%, with differences under 50% off and 85% right in sign). RPBE met it. Trends between faces are barely tested. No measured case had a halogen, a precursor or a large ligand, or was on Mo or a silicide.", "A random 162 steps were searched again on PET-MAD alone, about three times as hard and from another seed. In rev-vdW-DF2 its top was over 0.1 eV lower (about 14% of a typical barrier) in 24, and that much higher in 11. Only 10 of the lower ones were converged saddles that lead to the products, and those were at most 0.5 eV lower.", "As a test of the program alone, VASP made r²SCAN+rVV10 single points on the same structures for 1099 steps of smaller fragments without spin. Its barriers differed from our DFT code's by a mean 0.004 eV (0.6% of their mean size), and by at most 0.03."], "outcome": "The top is a saddle that was converged on DFT's forces, with a negative curvature along its mode. DFT relaxations from its two sides gave the structures before and after it. Those could stop at 0.05 eV/Å, so either may be a shelf and no true minimum.", "top_above_the_reactants_eV": {"rev-vdW-DF2": 1.28, "r²SCAN+rVV10": 1.37, "optB88-vdW": 1.27, "RPBE": 1.33, "range": "0.10 eV, 8% of their mean size (0.10 eV without RPBE)"}, "reaction_energy_eV": {"rev-vdW-DF2": 0.79, "r²SCAN+rVV10": 0.89, "optB88-vdW": 0.76, "RPBE": 0.91, "range": "0.15 eV, 18% of their mean size (0.13 eV without RPBE)", "signs": "agree"}, "rates": {"about": "By transition-state theory, at kT/h over the highest in free energy of the top and the two sides, with no tunnelling, diffusion or count of equivalent paths. Where two fragments meet, a constant is per site, and is to be multiplied by both coverages. The adsorbate's atoms vibrate harmonically on a rigid slab, with imaginary modes and those under 50 cm⁻¹ raised to that, which understates the entropy of what is loosely bound.", "°C": [200, 300, 400], "forward": {"rev-vdW-DF2_zero_point_change_to_the_top_eV": -0.15, "rev-vdW-DF2_prefactor_over_the_top_at_300_°C_per_s": "4.0e+12", "log10_rate_constant_per_s": {"rev-vdW-DF2": [0.5, 2.6, 4.2], "r²SCAN+rVV10": [-0.5, 1.8, 3.5], "optB88-vdW": [0.6, 2.7, 4.3], "RPBE": [0.0, 2.2, 3.8], "range": [1.1, 0.9, 0.8], "range_without_RPBE": [1.1, 0.9, 0.8]}}, "backward": {"rev-vdW-DF2_zero_point_change_to_the_top_eV": 0.01, "rev-vdW-DF2_prefactor_over_the_top_at_300_°C_per_s": "3.8e+13", "log10_rate_constant_per_s": {"rev-vdW-DF2": [8.1, 9.2, 9.9], "r²SCAN+rVV10": [8.2, 9.2, 9.9], "optB88-vdW": [7.9, 9.0, 9.7], "RPBE": [8.9, 9.8, 10.4], "range": [1.0, 0.8, 0.7], "range_without_RPBE": [0.3, 0.2, 0.2]}}}, "in_rev-vdW-DF2": {"apart": {"C2H5*": "C to 1 Al", "C2H4*": "C to 1 Al (×2)", "H*": "H to 2 Al"}, "along_the_path": {"before": {"eV_against_the_top_on_the_structures_mesh": -1.27, "parting_C4–H5_Å": 1.11, "bonded": "C to 1 Al"}, "top": {"eV_against_the_top_on_the_structures_mesh": 0.0, "parting_C4–H5_Å": 1.97, "bonded": "C to 1 Al; H to 1 Al"}, "after": {"eV_against_the_top_on_the_structures_mesh": -0.14, "parting_C4–H5_Å": 2.9, "bonded": "H to 1 Al"}}, "at_the_top": {"bonds_to_the_slab_Å": {"C1–Al(s)": [2.38], "H5–Al(s)": [1.65]}, "own_bonds_Å": {"C1–H2": 1.09, "C1–H3": 1.09, "C1–C4": 1.37, "C4–H6": 1.09, "C4–H7": 1.09}, "bader_charge_e": -0.8, "bader_charges_e": {"C1": -0.32, "H2": 0.03, "H3": 0.03, "C4": -0.02, "H5": -0.61, "H6": 0.05, "H7": 0.05}, "work_function_eV": {"clean": 4.01, "with_it": 3.92}, "largest_move_of_a_slab_atom_Å": 0.19, "wavenumbers_cm-1": "278i 48 103 118 293 316 364 606 799 836 905 934 1210 1246 1409 1494 1608 3015 3060 3102 3153", "structure_Å": "C1 0.00 0.00 2.50; H2 -0.52 0.96 2.42; H3 -0.63 -0.89 2.52; C4 1.25 -0.05 3.07; H5 2.76 -0.17 1.82; H6 1.79 0.86 3.33; H7 1.67 -0.99 3.44; Al(s) 0.23 -0.15 0.13; Al(s) 2.99 -0.18 0.18"}}, "run_times": ["a search for a fragment's poses with the learned potential PET-MAD (91 atoms): 175 s on 16 vCPUs (AMD EPYC).", "a search for a step's saddles with the learned potential PET-MAD (91 atoms): 792 s on 16 vCPUs (AMD EPYC).", "rev-vdW-DF2 search for a saddle and its ends in our DFT code, with the learned potential PET-MAD choosing the steps, 2 runs (91 atoms): 568 to 1,402 s each on 16 vCPUs (Intel Xeon).", "rev-vdW-DF2 relaxation of a slab in our DFT code (84 atoms): 35 s on 16 vCPUs (AMD EPYC).", "rev-vdW-DF2 single point on a slab in our DFT code, with a search for lower electronic states, 3 runs (84 to 91 atoms): 18 to 682 s each on 16 vCPUs (AMD EPYC, Intel Xeon).", "r²SCAN+rVV10 single point on a slab in our DFT code, with a search for lower electronic states, 2 runs (84 to 91 atoms): 126 to 414 s each on 16 vCPUs (AMD EPYC, Intel Xeon).", "optB88-vdW single point on a slab in our DFT code, with a search for lower electronic states, 2 runs (84 to 91 atoms): 29 to 144 s each on 16 vCPUs (AMD EPYC, Intel Xeon).", "RPBE single point on a slab in our DFT code, with a search for lower electronic states, 2 runs (84 to 91 atoms): 28 to 66 s each on 16 vCPUs (AMD EPYC).", "searches for saddles and their ends with a learned potential, and not DFT (91 atoms): 6 s on one shared H100.", "rev-vdW-DF2 force constants of an adsorbate by finite differences in our DFT code, 2 runs (91 atoms): 245 to 361 s each on 16 vCPUs (AMD EPYC)."]}